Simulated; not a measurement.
{"formula": "C10H12AgF3N2O2", "space_group": "P-1", "property": "refractive index and optical absorption", "method": {"name": "r²SCAN+rVV10 by independent particles, moved to HSE06's gap, without excitons, local fields, phonons or spin–orbit coupling", "program": "dft", "known_error": "In our tests on 54 crystals with direct gaps over 1.2 eV, it missed the refractive index measured below the gap by 3% on average, while Abbe numbers were about a quarter too high, and absorption near the edge was often only half the measured."}, "notes": ["Local fields would lower the index and the absorption most for light polarised perpendicular to its layers. In our tests on four layered semiconductors, that index less the one within the layers was 0.2 to 0.6 too high, so a large birefringence may be half the real one, and a small one many times too small or of the wrong sign.", "The onsets share the error of HSE06's gap. In our tests on 80 compounds of Cu or Ag, HSE06 missed the measured gap by 0.35 eV on average, and was usually too narrow.", "The remaining notes are on the crystal's structure and ground state.", "r²SCAN+rVV10 puts Cu's and Ag's filled d levels too high, so such a compound's gap is typically 0.6 to 1.1 eV too narrow, and can close."], "values": {"refractive_index_at_long_wavelengths": 1.69, "electronic_permittivity": 2.85, "refractive_index_at_589_nm": 1.72, "refractive_index_at_589_nm_by_polarisation": {"nearly perpendicular to the ac plane": 1.66, "at 7° from c": 1.74, "at 22° from a": 1.76}, "birefringence_at_long_wavelengths": 0.093, "birefringence_at_589_nm": 0.105, "abbe_number": 27, "onset_of_direct_absorption_at_1_per_μm_eV": 3.84, "onset_above_band_gap_eV": 0.02, "onset_of_direct_absorption_at_10_per_μm_eV": 4.69, "direct_absorption_at_589_nm_per_μm": 0, "efficiency_of_an_ideal_solar_cell_0.5_μm_thick_by_direct_absorption_percent": 0.2}, "structure": {"cell": {"a": 8.987, "b": 8.628, "c": 9.433, "alpha": 114.51, "beta": 117.9, "gamma": 93.98}, "sites": [["Ag", "2i", 0.1069, 0.1195, 0.2634], ["C", "2i", 0.113, 0.6252, 0.6827], ["C", "2i", 0.1532, 0.4722, 0.5993], ["C", "2i", 0.1656, 0.278, 0.0106], ["C", "2i", 0.1911, 0.9275, 0.5077], ["C", "2i", 0.2252, 0.4765, 0.1659], ["C", "2i", 0.2334, 0.7683, 0.882], ["C", "2i", 0.3164, 0.4362, 0.7078], ["C", "2i", 0.3525, 0.9654, 0.5029], ["C", "2i", 0.4908, 0.1469, 0.278], ["C", "2i", 0.4954, 0.0694, 0.394], ["O", "2i", 0.0556, 0.1703, 0.0027], ["O", "2i", 0.2355, 0.2465, 0.9208], ["N", "2i", 0.0392, 0.3508, 0.4176], ["N", "2i", 0.3508, 0.0345, 0.3988], ["H", "2i", 0.0768, 0.933, 0.3969], ["H", "2i", 0.1568, 0.7935, 0.489], ["H", "2i", 0.2135, 1.0249, 0.6418], ["H", "2i", 0.1765, 0.763, 0.9608], ["H", "2i", 0.2437, 0.9001, 0.892], ["H", "2i", 0.3018, 0.3931, 0.7962], ["H", "2i", 0.3383, 0.3297, 0.6134], ["H", "2i", 0.3658, 0.7569, 0.9462], ["H", "2i", 0.3552, 0.1392, 0.188], ["H", "2i", 0.4349, 0.5554, 0.7997], ["H", "2i", 0.4245, 0.7119, 0.6341], ["H", "2i", 0.46, 0.9248, 0.8078], ["F", "2i", 0.0907, 0.5231, 0.18], ["F", "2i", 0.3004, 0.5974, 0.1445], ["F", "2i", 0.348, 0.4974, 0.3332]], "relaxed_in": "r²SCAN+rVV10", "starting_structure": "a measured one from the Crystallography Open Database"}, "ground_state": {"method": "r²SCAN+rVV10", "program": "dft", "energy_above_hull_meV_per_atom": 264, "magnetic_order": "none"}, "notes_on_the_results": {"notes": ["Every transition is moved up by 1.23 eV, which makes the least direct gap 3.83 eV, as in HSE06. That is also its band gap, to within 0.02 eV.", "The transition across r²SCAN+rVV10's least direct gap, at Γ, is weak: its Kane energy 2|p|²/m is 0.10 eV, as a mean over polarisations. The first transition at that point whose mean Kane energy is 1 eV or more lies 2.37 eV higher.", "Some polarisation reaches 1 per μm at 3.83 eV, and each has done so by 4.34 eV. But they don't all reach it at once until 4.68 eV.", "Up to 11 eV, the mean ε₂, smoothed by 0.1 eV, has 6 peaks, of which the lowest in energy and the most prominent are 2.3 at 5.1 eV, 2.8 at 6.1 eV, 0.98 at 6.8 eV and 2.6 at 8.3 eV.", "The remaining notes are on the crystal's structure and ground state.", "Its volume ends 8% smaller than in the measured structure from which it began. The calculation leaves out thermal and zero-point expansion."]}, "run_times": {"this_property": ["HSE06 single point with band energies (60 atoms, 3×3×3 k-mesh, bands at 7 k-points): 44 s on 32 vCPUs (AMD EPYC).", "r²SCAN+rVV10 single point with independent-particle optics, 2 runs (60 atoms, 36 k-points): 43 s (1 k-point for the optics, 83 empty bands) and 11 min (139 empty bands, k·p interpolation between the k-points) on 16 vCPUs (AMD EPYC).", "Together these used 3.6 vCPU-hours."]}}